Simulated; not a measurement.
{"formula": "MgCoCr4O8", "space_group": "F-43m", "property": "lattice thermal conductivity", "of": {"temperature_K": 300}, "method": {"name": "the phonons' Boltzmann equation with three-phonon, four-phonon and isotope scattering but none by spins, and wave-like tunnelling between branches, on forces from r²SCAN+U", "program": "The DFT code, phono3py 4.13 and FourPhonon 1.3, with our own scripts for the force constants", "known_error": "In our test of r²SCAN near 300 K on 44 crystals that are bonded in three dimensions, it lay typically 13% above single crystals' measured values and 50% above polycrystals', and one in ten was off by a factor of 2. None of those was a metal or a magnet, or held hydrogen."}, "notes": ["The conductivity is a mean over directions, for the perfect lattice as it is at 0 K, whether or not that survives to this temperature.", "The force constants were fitted to the forces in 28 randomly displaced supercells, with Born charges found by perturbation theory with PBEsol+U, on the crystal as relaxed in that, with a U of 3.32 eV on Co and 2.8 eV on Cr.", "The strongest bonds set the cubic forces' share, which says little of a loosely held atom.", "The carriers' medians are weighted by the heat that each mode carries, and that of the free path needn't be the product of the other two. These medians follow whichever modes still carry the heat, so more scattering can raise them.", "Branches are counted from the lowest at each wavevector.", "The phonons' mesh has 729 wavevectors, and a listed mode's share of the heat is that of all its equivalent wavevectors together. The modes nearest Γ also stand for the longer waves that the mesh misses, so their shares, and those of the lowest frequencies, depend on the mesh.", "Tunnelling between branches is in the conductivity, and is left out of the shares of the heat and of the medians.", "The grains' walls are taken to scatter every phonon.", "The crystal is taken as perfectly ordered, and any mixing of its elements on one kind of site, as in a solid solution, would usually lower the conductivity, and greatly if their masses differ widely.", "An element's sites are numbered in the order in which the structure lists them.", "The heat capacity and the diffusivity too are the vibrations' alone.", "Wavevectors q are in the reciprocal axes of the conventional cell.", "The remaining notes are on the crystal's structure and ground state.", "In our tests on oxides, the gap in r²SCAN with a U missed measured ones by 0.5 eV on average, and was about as often too wide as too narrow.", "r²SCAN+U can choose the wrong magnetic order, or give one to a crystal that really has none."], "caution": "The crystal's structure or ground state is in some doubt; see the notes after the results.", "values": {"conductivity_W_per_m_K": 49, "isotopically_pure_conductivity_W_per_m_K": 50, "conductivity_in_100_nm_grains_W_per_m_K": 17, "frequency_below_which_heat_is_carried_in_100_nm_grains_cm-1": {"50%": 119, "90%": 289}, "percent_of_heat_by_the_lowest_three_branches_in_100_nm_grains": 74, "lattice_thermal_diffusivity_mm2_per_s": 17, "isochoric_heat_capacity_MJ_per_m3_K": 2.86, "heat_carriers": {"median_free_path_nm": 250, "median_speed_km_per_s": 4.1, "median_lifetime_ps": 50, "percent_of_heat_capacity_that_carries_half_the_heat": 0.88}, "frequency_below_which_heat_is_carried_cm-1": {"50%": 85, "90%": 166}, "percent_of_heat_by_frequency_cm-1": {"0 to 50": 16, "50 to 100": 46, "100 to 150": 26, "150 to 200": 4, "200 to 250": 3, "250 to 300": 2, "over 300": 3}, "percent_of_heat_by_branch": {"1": 27, "2": 38, "3": 25, "4": 1, "5": 1, "6": 1, "7 to 42": 7}, "modes_that_carry_the_most_heat": [{"branch": 3, "at": "q = (1/9, 1/9, 1/9)", "equivalent_wavevectors": 8, "frequency_cm-1": 63, "speed_km_per_s": 8.1, "lifetime_ps": 110, "percent_of_heat": 8.3}, {"branch": 2, "at": "q = (1/3, 1/9, 1/9)", "equivalent_wavevectors": 24, "frequency_cm-1": 62, "speed_km_per_s": 4.1, "lifetime_ps": 120, "percent_of_heat": 4.8}, {"branch": 3, "at": "q = (1/3, 1/9, 1/9)", "equivalent_wavevectors": 24, "frequency_cm-1": 113, "speed_km_per_s": 7.3, "lifetime_ps": 34, "percent_of_heat": 4.4}, {"branch": 2, "at": "q = (2/9, 2/9, 0)", "equivalent_wavevectors": 12, "frequency_cm-1": 56, "speed_km_per_s": 4.5, "lifetime_ps": 150, "percent_of_heat": 3.9}, {"branch": 1, "at": "q = (1/3, 1/9, 1/9)", "equivalent_wavevectors": 24, "frequency_cm-1": 59, "speed_km_per_s": 4.3, "lifetime_ps": 81, "percent_of_heat": 3.8}, {"branch": 2, "at": "q = (2/9, 0, 0)", "equivalent_wavevectors": 6, "frequency_cm-1": 39, "speed_km_per_s": 4.3, "lifetime_ps": 240, "percent_of_heat": 3.7}, {"branch": 1, "at": "q = (2/9, 0, 0)", "equivalent_wavevectors": 6, "frequency_cm-1": 39, "speed_km_per_s": 4.3, "lifetime_ps": 240, "percent_of_heat": 3.7}, {"branch": 1, "at": "q = (1/9, 1/9, 1/9)", "equivalent_wavevectors": 8, "frequency_cm-1": 29, "speed_km_per_s": 3.8, "lifetime_ps": 220, "percent_of_heat": 3.7}], "heat_capacity_weighted_anharmonic_linewidth_percent_of_frequency": 0.43, "cubic_forces_at_classical_thermal_displacements_percent_of_harmonic": 15, "four_phonon_percent_of_heat_carrying_phonons_scattering": 4, "tunnelling_percent_of_conductivity": 1}, "structure": {"cell": {"a": 8.347}, "sites": [["Mg", "4a", 0, 0, 0], ["Co", "4c", 0.25, 0.25, 0.25], ["Cr", "16e", 0.6254, 0.6254, 0.6254], ["O", "16e", 0.3866, 0.3866, 0.3866], ["O", "16e", 0.864, 0.864, 0.864]], "relaxed_in": "r²SCAN+U (U = 2.3 eV on Co and 1 eV on Cr)", "starting_structure": "a calculated one, made by putting other elements into a structure from the Materials Project or the Crystallography Open Database and relaxing it with the learned potential PET-OMat"}, "ground_state": {"method": "r²SCAN+U", "program": "dft", "energy_above_hull_meV_per_atom": 1, "magnetic_order": "antiferromagnetic"}, "notes_on_the_results": {"notes": ["The forces are those of the antiferromagnetic state that was calculated, at 0 K. Its spins or orbitals then have less symmetry than the crystal, so the fit averages the force constants over their domains, and misses the harmonic forces by 5.4%. Heat that the spins carry is left out, and so is their scattering of phonons. That scattering would lower the lattice's part, above all where the spins are disordered. In our test at 300 K, MnF₂, MnO and MnTe, and NiO and Fe₂O₃ with a U, came out at 0.7 to 1.4 times their measured conductivities, but Cr₂O₃ at 3.4 times.", "The conductivity would be 4% higher without four-phonon scattering, and unchanged in the relaxation-time approximation.", "Our own correction for the longest sound waves, which phono3py's mesh samples poorly, gives 14% of the conductivity.", "By the fitted force constants, the lowest optical mode at Γ is 199 cm⁻¹, with 69% of its kinetic energy on Co, 20% on Cr and 12% on O; and the lowest mode of the waves that double the cell, at L, is 111 cm⁻¹, moving the atoms mostly across the wavevector, with 53% of its kinetic energy on Cr, 31% on O (16% on O1 and 14% on O2) and 14% on Co. A mode can be low because its atoms are heavy, so these shares needn't show which atom is held most loosely.", "A separate calculation of its harmonic spectrum, by frozen waves, found no imaginary mode at its own wavevectors.", "The remaining notes are on the crystal's structure and ground state.", "In rougher runs, whose k-points may differ, another magnetic order lies only 0.5 meV per Co or Cr atom above the one that is given, and has a gap in r²SCAN+U that is about 0.3 eV narrower.", "In its magnetic order, a distortion strains the crystal by up to 0.5% and shifts atoms by up to 0.02 Å, which is averaged out in the structure that is given."]}, "run_times": {"this_property": ["Drawing of randomly displaced supercells: 2 s on 4 vCPUs (AMD EPYC).", "r²SCAN+U single point, 32 runs (spin-polarised): from 22 s (84 atoms, 3 k-points) to 6.1 min (140 atoms, 6 k-points) on 16 vCPUs, summing to 61 min.", "PBEsol+U single point, 2 runs (28 atoms, 32 k-points, spin-polarised): 39 to 65 s each on 4 vCPUs (Intel Xeon).", "PBEsol+U single point (28 atoms, 192 k-points, spin-polarised): 47 s on 16 vCPUs (Intel Xeon).", "PBEsol+U search for the lowest filling of the orbitals (28 atoms, 15 k-points, spin-polarised, light settings): 2.1 min on 4 vCPUs (Intel Xeon).", "PBEsol+U relaxation (28 atoms, 32 k-points, spin-polarised, 5 steps): 29 s on 16 vCPUs (Intel Xeon).", "PBEsol+U single point with band energies, 3 runs (28 atoms, 192 k-points, spin-polarised): from 61 s (bands at 33 k-points) to 81 s (bands at 43 k-points) on 16 vCPUs (Intel Xeon), summing to 3.7 min.", "PBEsol+U DFPT permittivity and Born charges with their ground state (28 atoms, 64 k-points, further k-points of its own for the field's response, spin-polarised): 1.8 min on 16 vCPUs (Intel Xeon).", "phono3py and FourPhonon, phonon Boltzmann transport with three-phonon scattering and randomly sampled four-phonon processes, after a fit of force constants to given forces (14 atoms, 729 three-phonon q-points): 88 s on 16 vCPUs (AMD EPYC).", "Together these used 19 vCPU-hours."]}}